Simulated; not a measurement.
{"formula": "Sr2CuTaO6", "space_group": "Fm-3m", "property": "altermagnetism and spin splitting", "method": {"name": "r²SCAN", "program": "dft", "known_error": "Its classing of a given order agreed with a second analysis for all 137 antiferromagnets in our tests, so it is as sure as the calculated order and structure."}, "notes": ["In the calculated order, spins are opposed in half of the Cu–Cu pairs at 5.57 Å and in all at 7.87 Å. The real crystal's pattern can be another.", "The values leave out spin–orbit coupling.", "The remaining notes are on the crystal's structure and ground state.", "r²SCAN can choose the wrong magnetic order, or give one to a crystal that really has none."], "caution": "The crystal's structure or ground state is in some doubt; see the notes after the results.", "values": {"is_altermagnet": false, "largest_spin_moment_within_a_sphere_μB": 1.03}, "structure": {"cell": {"a": 7.874}, "sites": [["Sr", "8c", 0.25, 0.25, 0.25], ["Cu", "4a", 0, 0, 0], ["Ta", "4b", 0.5, 0.5, 0.5], ["O", "24e", 0.25, 0, 0]], "relaxed_in": "r²SCAN", "starting_structure": "a calculated one from the Open Quantum Materials Database"}, "ground_state": {"method": "r²SCAN", "program": "dft", "energy_above_hull_meV_per_atom": 29, "magnetic_order": "antiferromagnetic"}, "notes_on_the_results": {"notes": ["It isn't an altermagnet, since a translation takes one spin's atoms to the other's, which makes the two spins' bands the same at every k-point. None of the orders that were searched is one.", "The remaining notes are on the crystal's structure and ground state.", "Without a U, the gap in r²SCAN of a compound with moments on an open d shell can be several times too narrow."]}}